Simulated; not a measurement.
{"formula": "MgAl7", "space_group": "Fm-3m", "property": "Bader charges", "method": {"name": "r²SCAN, with Bader's analysis of the density", "program": "our DFT code", "known_error": "In our tests on over 100 crystals, our DFT code's and VASP's mean charges of an element differed by 0.01 e in the median, and by about 0.3 e at most, in perchlorates, where our DFT code's match a calculation with all the electrons."}, "notes": ["Sites are numbered by element in the order of the structure's list, and are given only where an element's atoms differ by 0.05 e or more.", "A Bader charge is not an oxidation state: in a salt it's usually smaller, and in an alloy it also counts how the atoms share the space.", "Our own script averages the atoms' charges, and gives any maximum of the density on a bond between two like atoms of a non-metal or metalloid to those atoms.", "Electrons between the atoms, as in an electride, count as an atom's unless the density has a maximum there."], "values": {"mean_charges_e": {"Mg": 1.56, "Al": -0.22}, "charges_of_unlike_sites_e": {"Al1": -0.01, "Al2": -0.26}, "mean_basin_volumes_Å3": {"Mg": 5.7, "Al": 18.1}}, "structure": {"cell": {"a": 8.095}, "sites": [["Mg", "4a", 0, 0, 0], ["Al", "4b", 0.5, 0.5, 0.5], ["Al", "24d", 0, 0.25, 0.25]], "relaxed_in": "r²SCAN", "starting_structure": "a calculated one from the Alexandria database"}, "ground_state": {"method": "r²SCAN", "program": "our DFT code", "energy_above_hull_meV_per_atom": 20, "magnetic_order": "none"}, "run_times": {"this_property": ["Our DFT code, r²SCAN single point with Bader charges (8 atoms, 9×9×9 k-mesh): 7 s on 4 vCPUs (AMD EPYC)."]}}